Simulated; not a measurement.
{"material": "amorphous SiO₂/largely crystalline HfO₂ with an oxide layer of 75% Ta and 25% Ca", "family": "dipole layers between amorphous silica and largely crystalline hafnia", "design": {"dopant": "Ca", "codopant": "Ta", "share": 75}, "added_cations_1e14_per_cm2": {"Ca": 1.81, "Ta": 5.44}, "method": "Learned potentials made this structure. NEP89 quenched the two films, and PET-MAD relaxed them, and then, with every mass set to 25 u, melted the middle of the stack at 5000 K, held it at 3200 K for 4.5 ps, cooled it to 1400 K in 9 ps and then to 100 K, and relaxed it. r²SCAN at 500 eV (PAW, Γ point, dipole correction) then relaxed it for up to 12 steps, towards 0.12 eV/Å. Atoms tagged 0 stayed where the potentials put them, and those tagged 2 moved as one body. The undoped stacks' and crystalline oxides' values were calculated beforehand in the DFT code, with the same PAW files. A threshold shift is the vacuum step of a blank, which is the same stack with a layer of HfO₂, less this stack's.", "check_against_measurements": "This method missed its check: for six elements, differences between mean shifts were 0.32 V off, where 0.25 was allowed and predicting no change gives 0.44. That supports a large change's direction, and not its size. The other quantities are unchecked. No measured shift was compared for Ca.", "limits": "There is no silicon channel, gate metal or fixed charge, and the layer was put at the interface by hand. The potentials have no explicit long-range electrostatics. PET-MAD's energies favour large dipoles more than r²SCAN's do, so it probably exaggerates differences between layers. The slab's free faces can set its gap. The melt's height is fixed by an assumed volume for each oxide, which the added thickness mostly repeats.", "note": "This is one small glass. Its step scatters from glass to glass by 0.6 to 1.2 V, depending on the layer, so only the mean of many is a prediction. A state's shares are as the DFT code divides it among the atoms, and another division would give other shares.", "zero_of_the_shifts": "The blank only adds HfO₂ to HfO₂, which should shift nothing, yet its vacuum step lies 0.26 ± 0.05 V from that of the stack with no layer, for an unknown cause. So the zero of these shifts is unsure by about that much, and those from the blank were mostly more negative than the measured ones.", "threshold_shift_of_all_cells_V": {"mean": -0.268, "standard_error": 0.07, "cells": 128, "mean_from_the_stack_with_no_layer": -0.003}, "r2SCAN": {"vacuum_step_hafnia_less_silica_eV": -1.998, "slab_gap_eV": 3.537, "highest_filled_state_shares": {"O": 0.94, "Si": 0.03, "Hf": 0.0, "Ca": 0.02, "Ta": 0.0}, "lowest_empty_state_shares": {"O": 0.35, "Si": 0.01, "Hf": 0.05, "Ca": 0.0, "Ta": 0.59}, "threshold_shift_V": 0.372, "largest_force_left_eV_per_angstrom": 0.106, "dopants": {"Ca": {"effective_coordination_number": 4.5, "oxygen_bond_angstrom": 2.29, "share_of_its_oxygens_on_Si": 0.64, "share_of_its_oxygens_on_Hf": 0.36}, "Ta": {"effective_coordination_number": 5.3, "oxygen_bond_angstrom": 1.955, "share_of_its_oxygens_on_Si": 0.27, "share_of_its_oxygens_on_Hf": 0.63}}, "Si_O_Si_bridges": 41, "oxygens_on_one_Si": 13, "O_O_bonds": 0}, "structure_from_the_learned_potentials": {"cell_angstrom": [10.5, 10.5, 30.0], "elements": "O Si O O O O O O O O O O O Si Si Si O O Si Si O O O O Si Si O Si Si O Si O Si O O O O Si O Si Si O O O Si O O O O O Si O O O O O O O Si O Si O Si O O Si Si Si Si O O O O Hf O O O Hf O O O Hf O O Hf O O Hf Hf O O Hf O O O O Hf O O O O Hf Hf O Hf O Hf Hf O Hf O O O Hf O O Hf O O Hf O O O Hf Hf O Hf O O O O Hf Hf O O Hf O O O O O Hf O O O Ca O O O O Ta Ta O Ta Ca O O O O O Ta O O O O O Ta Ta O", "tags": "1001100011101111001100100000111001101100011111010110100111100001110011001211212221112211222111111221212222212112122211212211211122122112211122211111111111111111111111111", "positions_angstrom": [[5.005, 9.863, 10.868], [8.002, 7.991, 6.305], [7.133, 3.147, 7.676], [8.118, 6.372, 9.63], [3.422, 4.869, 10.961], [8.863, 3.274, 5.768], [6.727, 7.056, 5.919], [1.797, 2.548, 8.755], [1.462, 6.526, 11.109], [7.99, 3.591, 11.904], [6.191, 5.024, 10.496], [3.029, 1.208, 6.841], [9.483, 10.257, 12.281], [6.092, 9.913, 16.404], [9.275, 6.077, 13.357], [2.63, 1.332, 13.562], [7.755, 9.486, 5.644], [6.931, 1.698, 5.42], [3.884, 3.932, 12.224], [1.108, 7.75, 12.078], [6.109, 5.636, 8.052], [7.339, 0.576, 7.78], [10.346, 3.352, 10.546], [2.779, 5.827, 8.657], [5.842, 5.8, 6.464], [6.678, 1.872, 8.547], [9.803, 2.257, 8.224], [6.895, 0.259, 6.221], [4.627, 8.823, 9.754], [7.932, 7.212, 15.832], [9.622, 3.578, 11.996], [10.271, 7.116, 8.436], [10.006, 3.238, 6.906], [1.05, 9.107, 11.245], [5.348, 3.227, 12.01], [5.298, 10.439, 6.223], [3.489, 7.71, 10.24], [6.629, 3.573, 11.079], [10.113, 4.796, 7.352], [2.876, 5.554, 7.057], [8.895, 7.682, 9.095], [6.896, 2.297, 10.077], [3.68, 0.086, 13.778], [4.839, 8.198, 13.841], [8.805, 8.825, 11.974], [9.954, 5.16, 12.266], [8.03, 8.326, 7.89], [3.011, 2.61, 12.597], [1.516, 6.285, 6.472], [5.616, 4.125, 19.083], [0.466, 0.076, 11.649], [4.183, 9.732, 8.389], [7.401, 8.669, 12.682], [0.881, 2.665, 6.256], [4.234, 6.1, 6.334], [8.971, 8.652, 10.374], [9.917, 7.607, 12.67], [3.971, 2.143, 17.482], [2.832, 6.221, 10.228], [3.01, 3.944, 6.864], [10.464, 6.344, 7.013], [6.355, 4.455, 5.649], [4.367, 0.51, 7.427], [7.682, 6.248, 13.328], [0.395, 0.859, 10.252], [6.516, 6.232, 9.472], [2.219, 2.569, 7.175], [7.271, 3.165, 6.064], [0.352, 2.27, 9.475], [5.857, 7.705, 9.566], [9.401, 7.14, 6.006], [5.075, 1.674, 8.329], [6.742, 9.286, 15.083], [9.136, 10.117, 24.153], [3.677, 4.927, 17.43], [1.682, 4.689, 19.097], [5.636, 8.653, 22.759], [9.027, 6.006, 20.472], [2.136, 0.876, 22.573], [2.136, 3.402, 22.761], [7.386, 0.91, 24.528], [5.886, 2.622, 16.939], [6.266, 1.726, 18.812], [3.778, 4.881, 20.598], [7.385, 7.535, 23.049], [3.884, 6.161, 24.52], [2.501, 7.222, 18.671], [3.882, 8.674, 18.628], [2.136, 10.118, 24.154], [3.887, 8.969, 24.58], [9.134, 0.871, 22.57], [5.529, 5.94, 20.391], [0.63, 9.99, 20.718], [9.025, 1.788, 19.038], [0.511, 1.975, 17.026], [7.457, 7.347, 20.886], [5.659, 0.832, 20.488], [3.886, 0.911, 24.524], [2.136, 8.652, 22.762], [2.256, 1.906, 15.021], [5.636, 6.128, 22.568], [2.189, 0.604, 20.372], [3.886, 2.286, 23.053], [9.136, 3.396, 22.764], [5.636, 4.87, 24.149], [7.383, 3.721, 24.579], [3.884, 7.537, 23.051], [0.195, 2.966, 18.764], [7.385, 8.969, 24.576], [2.266, 1.036, 16.924], [8.511, 6.726, 18.562], [0.387, 3.718, 24.579], [7.331, 2.12, 21.002], [5.637, 10.12, 24.153], [9.137, 8.648, 22.761], [0.383, 6.159, 24.529], [9.384, 0.394, 20.489], [3.865, 7.368, 20.93], [9.139, 6.12, 22.568], [2.236, 6.236, 20.463], [2.13, 6.125, 22.57], [3.886, 3.72, 24.579], [0.336, 6.862, 20.846], [1.777, 5.846, 17.212], [0.385, 7.531, 23.054], [4.577, 9.35, 16.739], [3.583, 3.563, 19.029], [10.396, 4.7, 17.249], [0.386, 8.968, 24.58], [7.385, 6.162, 24.52], [0.261, 7.272, 16.85], [2.135, 4.869, 24.152], [7.385, 2.284, 23.054], [9.234, 9.239, 19.195], [3.948, 2.052, 20.8], [0.386, 2.283, 23.053], [5.636, 3.403, 22.758], [3.088, 7.117, 15.86], [2.407, 10.131, 18.473], [0.391, 2.016, 20.827], [5.638, 0.877, 22.572], [9.136, 4.868, 24.153], [0.384, 0.908, 24.524], [6.918, 9.518, 17.733], [3.862, 4.978, 13.465], [0.367, 3.344, 15.125], [2.057, 2.117, 18.985], [5.071, 3.607, 15.432], [1.958, 7.946, 13.429], [7.232, 9.974, 20.501], [6.606, 7.486, 14.382], [7.55, 8.553, 19.221], [7.606, 3.604, 17.508], [3.136, 8.68, 14.75], [5.685, 10.278, 12.801], [2.067, 4.821, 15.502], [9.743, 5.634, 14.834], [4.206, 9.971, 20.162], [6.21, 0.967, 16.022], [10.102, 2.704, 13.202], [7.515, 3.299, 19.408], [5.633, 7.478, 19.002], [7.268, 4.848, 20.677], [1.382, 0.655, 12.797], [9.341, 4.21, 19.682], [5.573, 6.261, 15.346], [9.279, 6.262, 16.739], [4.009, 5.118, 15.355], [2.099, 9.803, 15.794]]}, "structure_after_r2SCAN": {"cell_angstrom": [10.5, 10.5, 30.0], "elements": "O Si O O O O O O O O O O O Si Si Si O O Si Si O O O O Si Si O Si Si O Si O Si O O O O Si O Si Si O O O Si O O O O O Si O O O O O O O Si O Si O Si O O Si Si Si Si O O O O Hf O O O Hf O O O Hf O O Hf O O Hf Hf O O Hf O O O O Hf O O O O Hf Hf O Hf O Hf Hf O Hf O O O Hf O O Hf O O Hf O O O Hf Hf O Hf O O O O Hf Hf O O Hf O O O O O Hf O O O Ca O O O O Ta Ta O Ta Ca O O O O O Ta O O O O O Ta Ta O", "tags": "1001100011101111001100100000111001101100011111010110100111100001110011001211212221112211222111111221212222212112122211212211211122122112211122211111111111111111111111111", "positions_angstrom": [[5.151, 9.909, 10.79], [8.002, 7.991, 6.305], [7.133, 3.147, 7.676], [8.134, 6.394, 9.663], [3.609, 5.019, 10.881], [8.863, 3.274, 5.768], [6.727, 7.056, 5.919], [1.797, 2.548, 8.755], [1.565, 6.598, 11.155], [8.085, 3.505, 11.931], [6.304, 4.975, 10.482], [3.029, 1.208, 6.841], [9.626, 10.371, 12.267], [6.624, 10.5, 16.363], [9.358, 6.26, 13.283], [2.769, 1.61, 13.422], [7.755, 9.486, 5.644], [6.931, 1.698, 5.42], [4.043, 4.114, 12.155], [1.224, 7.889, 12.037], [6.109, 5.636, 8.052], [7.339, 0.576, 7.78], [10.398, 3.44, 10.526], [2.779, 5.827, 8.657], [5.842, 5.8, 6.464], [6.678, 1.872, 8.547], [9.803, 2.257, 8.224], [6.895, 0.259, 6.221], [4.689, 8.855, 9.727], [8.284, 7.686, 15.676], [9.713, 3.696, 11.989], [10.271, 7.116, 8.436], [10.006, 3.238, 6.906], [1.185, 9.243, 11.202], [5.441, 3.248, 12.026], [5.298, 10.439, 6.223], [3.495, 7.813, 10.197], [6.734, 3.545, 11.085], [10.113, 4.796, 7.352], [2.876, 5.554, 7.057], [8.895, 7.682, 9.095], [6.93, 2.25, 10.089], [3.854, 0.389, 13.501], [5.037, 8.563, 13.738], [8.946, 8.965, 11.899], [9.88, 5.318, 12.134], [8.03, 8.326, 7.89], [3.016, 2.895, 12.442], [1.516, 6.285, 6.472], [6.115, 4.821, 18.976], [0.6, 0.202, 11.643], [4.183, 9.732, 8.389], [7.529, 8.889, 12.594], [0.881, 2.665, 6.256], [4.234, 6.1, 6.334], [9.056, 8.724, 10.315], [10.036, 7.756, 12.601], [4.486, 2.705, 17.371], [2.892, 6.311, 10.194], [3.01, 3.944, 6.864], [10.464, 6.344, 7.013], [6.355, 4.455, 5.649], [4.367, 0.51, 7.427], [7.783, 6.495, 13.328], [0.425, 0.936, 10.246], [6.54, 6.215, 9.471], [2.219, 2.569, 7.175], [7.271, 3.165, 6.064], [0.356, 2.33, 9.465], [5.863, 7.672, 9.586], [9.401, 7.14, 6.006], [5.075, 1.674, 8.329], [6.867, 9.749, 14.966], [9.636, 10.831, 24.012], [4.09, 5.428, 17.266], [2.151, 5.306, 19.008], [6.136, 9.367, 22.618], [9.528, 6.668, 20.343], [2.636, 1.59, 22.432], [2.637, 4.115, 22.62], [7.887, 1.624, 24.387], [6.394, 3.2, 16.775], [6.765, 2.414, 18.679], [4.281, 5.583, 20.456], [7.885, 8.249, 22.908], [4.385, 6.875, 24.379], [2.976, 7.804, 18.49], [4.344, 9.304, 18.72], [2.637, 10.832, 24.013], [4.387, 9.683, 24.439], [9.634, 1.584, 22.428], [6.05, 6.606, 20.251], [1.098, 10.713, 20.694], [9.495, 2.445, 18.905], [1.037, 2.485, 16.988], [7.972, 8.015, 20.758], [6.142, 1.528, 20.36], [4.387, 1.625, 24.383], [2.637, 9.365, 22.621], [2.584, 2.233, 14.896], [6.137, 6.841, 22.426], [2.679, 1.274, 20.287], [4.386, 3.0, 22.912], [9.636, 4.11, 22.623], [6.136, 5.584, 24.008], [7.883, 4.434, 24.438], [4.385, 8.251, 22.91], [0.694, 3.587, 18.658], [7.885, 9.683, 24.435], [2.798, 1.544, 16.862], [8.99, 7.336, 18.419], [0.888, 4.432, 24.438], [7.824, 2.804, 20.866], [6.137, 10.833, 24.012], [9.638, 9.362, 22.62], [0.884, 6.873, 24.388], [9.85, 1.072, 20.372], [4.316, 8.101, 20.736], [9.64, 6.834, 22.427], [2.708, 6.883, 20.297], [2.631, 6.839, 22.429], [4.387, 4.434, 24.438], [0.829, 7.525, 20.711], [2.179, 6.405, 17.07], [0.886, 8.245, 22.913], [5.202, 10.158, 17.083], [4.08, 4.192, 18.928], [10.834, 5.228, 17.17], [0.887, 9.681, 24.439], [7.886, 6.876, 24.379], [0.612, 7.729, 16.556], [2.636, 5.583, 24.011], [7.885, 2.997, 22.913], [9.796, 9.837, 19.207], [4.462, 2.784, 20.684], [0.887, 2.997, 22.912], [6.136, 4.117, 22.617], [3.424, 7.534, 15.675], [2.833, 10.718, 18.462], [0.861, 2.718, 20.698], [6.139, 1.591, 22.431], [9.636, 5.582, 24.012], [0.884, 1.622, 24.383], [7.744, 10.037, 17.43], [4.125, 5.219, 13.341], [0.719, 3.729, 15.067], [2.576, 2.758, 18.888], [5.487, 4.069, 15.266], [2.036, 8.174, 13.391], [7.665, 10.649, 20.262], [6.856, 7.907, 14.333], [8.104, 9.187, 19.05], [8.075, 4.322, 17.345], [3.337, 9.042, 14.503], [5.89, 10.612, 12.606], [2.408, 5.241, 15.434], [9.949, 5.882, 14.733], [4.63, 10.704, 20.188], [6.83, 1.539, 15.935], [10.318, 2.972, 13.235], [8.001, 3.99, 19.261], [6.166, 8.159, 18.902], [7.769, 5.521, 20.565], [1.486, 0.847, 12.785], [9.822, 4.864, 19.562], [5.847, 6.719, 15.339], [9.63, 6.707, 16.587], [4.341, 5.523, 15.212], [2.707, 10.222, 15.781]]}, "run_times": ["melt and quench of 2 cells with the learned potential PET-MAD, 64 runs (169 atoms): 2,121 to 4,996 s each on 4 vCPUs (AMD EPYC, Intel Xeon).", "r²SCAN relaxation, 128 runs (169 atoms): 104 to 1,045 s each on 16 vCPUs (AMD EPYC, Intel Xeon).", "HSE06 single point, 4 runs (169 atoms): 406 to 755 s each on 16 vCPUs (AMD EPYC)."]}